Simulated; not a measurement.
{"formula": "Sr2MgPt2In3", "space_group": "Cm", "property": "relaxed structure and formation energy", "method": {"name": "r²SCAN", "program": "our DFT code", "known_error": "On alloys and other crystals with few anions or none in our tests, it missed measured formation enthalpies by 0.05 eV per atom and volumes by 1.5% on average. Its competing phases and elements may have used any of our builds. Put on one zero, their energies agreed within 0.13 meV per atom in nine of ten, but about one magnetic run in fifty ended in another state."}, "notes": ["A learned potential took the relaxation's first steps, and DFT finished it. No distortion of lower symmetry was looked for, except any that an order of spins or orbitals brings, so the crystal may be unstable against one.", "The values with spin–orbit coupling rest on a further run, with no atom moved. All the others leave it out. In our tests on six compounds, our DFT code and VASP differed by 0.01 eV per atom on average in the coupling's effect on the formation energy.", "The hull is built from a list of measured and predicted phases of these elements, in the same method. Most of those were relaxed by a learned potential and then loosely by DFT, which in a few left the potential's cell as it was.", "In our tests the cohesive energies of 22 transition metals missed by 0.4 eV per atom on average, and a compound carries its elements' errors in proportion.", "The states at the Fermi level are averaged over about 0.1 eV.", "A label such as Sr1 counts that element's sites, in the structure's order.", "Our list of phases has no other structure of this formula, so none was compared."], "structure": {"cell": {"a": 10.935, "b": 4.453, "c": 8.061, "beta": 90.23}, "sites": [["Sr", "2a", 0, 0, 0], ["Sr", "2a", 0.1156, 0, 0.5006], ["Mg", "2a", 0.3901, 0, 0.3072], ["Pt", "2a", 0.2819, 0, 0.9984], ["Pt", "2a", 0.8356, 0, 0.4982], ["In", "2a", 0.4047, 0, 0.6914], ["In", "2a", 0.7127, 0, 0.1969], ["In", "2a", 0.7143, 0, 0.8056]], "relaxed_in": "r²SCAN", "before_relaxation": {"source": "a calculated one from the Open Quantum Materials Database", "space_group": "Cm", "cell": {"a": 10.83, "b": 4.47, "c": 8.127, "beta": 90.17}, "sites": [["Sr", "2a", 0, 0, 0], ["Sr", "2a", 0.124, 0, 0.4981], ["Mg", "2a", 0.4007, 0, 0.3041], ["Pt", "2a", 0.2846, 0, 0.9984], ["Pt", "2a", 0.8416, 0, 0.4951], ["In", "2a", 0.414, 0, 0.6911], ["In", "2a", 0.711, 0, 0.197], ["In", "2a", 0.7134, 0, 0.8025]]}}, "values": {"formation_energy_eV_per_atom": -0.784, "energy_above_hull_meV_per_atom": 7, "cohesive_energy_eV_per_atom": 3.77, "band_gap_eV": 0.0, "states_at_fermi_level_per_eV_per_atom": 0.4, "unenhanced_sommerfeld_coefficient_mJ_per_K2_per_mol_of_atoms": 0.94, "density_g_per_cm3": 7.9, "volume_Å3_per_atom": 24.54, "magnetic_order": "none", "formation_energy_with_spin_orbit_eV_per_atom": -0.768, "band_gap_with_spin_orbit_eV": 0.0, "states_at_fermi_level_with_spin_orbit_per_eV_per_atom": 0.4, "dimensions_of_bonding": 3, "is_polar": true, "nearest_neighbours_Å": {"Mg–Pt": 2.75, "Pt–In": 2.77, "Sr–Pt": 3.06}, "neighbours": {"Sr1": "3 Pt (1 at 3.08 and 2 at 3.26 Å), 8 In at 3.49 to 3.60 Å and 2 Mg at 3.54 Å", "Sr2": "3 Pt (1 at 3.06 and 2 at 3.28 Å), 3 Mg (1 at 3.39 and 2 at 3.67 Å) and 7 In at 3.48 to 3.56 Å", "Mg": "3 Pt (1 at 2.75 and 2 at 2.77 Å), 3 In (2 at 3.08 and 1 at 3.10 Å) and 5 Sr (1 at 3.39, 2 at 3.54 and 2 at 3.67 Å) [1 more In at 3.64 Å]", "Pt1": "1 Mg at 2.75 Å, 5 In (2 at 2.81, 1 at 2.82 and 2 at 2.85 Å) and 3 Sr (1 at 3.08 and 2 at 3.26 Å)", "Pt2": "4 In (1 at 2.77 and 3 at 2.82 Å), 2 Mg at 2.77 Å and 3 Sr (1 at 3.06 and 2 at 3.28 Å)", "In1": "3 Pt at 2.82 Å, 1 Mg at 3.10 Å, 3 In (2 at 3.19 and 1 at 3.51 Å) and 5 Sr (2 at 3.49, 1 at 3.51 and 2 at 3.56 Å)", "In2": "3 Pt (1 at 2.77 and 2 at 2.85 Å), 2 Mg at 3.08 Å, 1 In at 3.15 Å and 5 Sr (2 at 3.48, 1 at 3.53 and 2 at 3.59 Å)", "In3": "3 Pt (2 at 2.81 and 1 at 2.82 Å), 4 In (1 at 3.15, 2 at 3.19 and 1 at 3.51 Å) and 5 Sr (3 at 3.49 and 2 at 3.60 Å)"}, "lowest_mixture_of_other_formulas": [{"formula": "SrIn2", "space_group": "P6_3/mmc", "share_of_atoms": 0.375, "formation_energy_eV_per_atom": -0.621, "structure_is_from": "the Materials Project"}, {"formula": "SrPtIn", "space_group": "Pnma", "share_of_atoms": 0.375, "formation_energy_eV_per_atom": -0.882, "structure_is_from": "the Materials Project"}, {"formula": "MgPt", "space_group": "P4/mmm", "share_of_atoms": 0.25, "formation_energy_eV_per_atom": -0.912, "structure_is_by_analogy": true}], "energy_above_that_mixture_meV_per_atom": 7}, "notes_on_the_results": {"notes": ["The formation energy is relative to fcc Sr (ferromagnetic in r²SCAN, unlike the real metal; the moments lower that metal by about 8 meV per Sr atom), hcp Mg, fcc Pt and tetragonal In.", "No moments survive from a start with parallel spins."]}, "run_times": {"relaxation_and_ground_state": ["The learned potential PET-MAD, first guess at the structure, which DFT may not use (8 atoms): 18 s on 4 vCPUs (AMD EPYC).", "Our DFT code, r²SCAN single point, 2 runs (8 atoms): 13 s (48 k-points, spin-polarised) and 15 s (200 k-points, light settings) on 4 vCPUs (AMD EPYC).", "Our DFT code, r²SCAN single point, 2 runs (8 atoms): 10 s (200 k-points, spin-polarised, light settings) and 12 s (432 k-points) on 16 vCPUs (AMD EPYC).", "Our DFT code, r²SCAN relaxation, 2 runs (8 atoms): 19 s (225 k-points, 5 steps) and 27 s (432 k-points, 4 steps) on 16 vCPUs (AMD EPYC).", "Our DFT code, r²SCAN single point with band energies (8 atoms, 240 k-points, bands at 282 k-points): 16 s on 16 vCPUs (AMD EPYC).", "Our DFT code, r²SCAN single point with density of states (8 atoms, 108 k-points, 864-point k-mesh for the density of states): 19 s on 16 vCPUs (AMD EPYC).", "Our DFT code, r²SCAN+SOC single point with density of states (8 atoms, 108 k-points, 864-point k-mesh for the density of states): 51 s on 16 vCPUs (AMD EPYC).", "Together these used 44 vCPU-minutes."]}}